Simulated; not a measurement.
{"formula": "Sr2Zr7O16", "space_group": "R-3", "property": "barrier to an ion's migration", "of": {"ion": "Sr", "charge": 2, "mechanism": "vacancy", "path": "the easiest"}, "method": {"name": "r²SCAN in a supercell, on paths from nudged elastic bands in the learned potential PET-MAD", "program": "The DFT code, with UPET 0.3.1 and ASE 3.30 for the paths", "known_error": "For doubly charged ions in crystals without moments we have compared only four barriers with measurements, which plain r²SCAN missed by 0.1 to 0.3 eV, three of them too low."}, "notes": ["The barrier is the least energy, above the lowest form of one isolated vacancy, at which the hops that were found join into an endless path. The energy to make the vacancy, its binding to other defects, and zero-point motion are left out.", "The supercell has 100 atoms and repeats every 11.6 Å, with the crystal's lattice held. The vacancy is made by removing Sr²⁺, against a uniform background charge, so no polaron goes with it.", "The potential's own figures, the neighbours at the saddle and the size corrections come from structures that the learned potential PET-MAD relaxed and DFT didn't. The potential was trained on r²SCAN, and has no notion of charge.", "Each energy has its own size correction, for the strain between the defect and its periodic copies, which the potential finds in a cell of 200 atoms. By a sum over point charges, the charge's interaction with its copies makes the barrier too high by about 0.6 eV divided by the static permittivity, which wasn't calculated.", "The search follows a limited number of forms and hops, and can miss a lower path.", "Fixed settings of the search for hops, unless a run says otherwise: BFGS relaxes the defect's forms to 0.015 eV/Å or for 150 steps, whichever comes first. Each hop is first relaxed halfway along, in up to 5 of the roomiest ways past the atoms in between. Only hops that may bear on a barrier, and a few more, get a band, by one of those ways. Another way gets one only if its middle lies below that band's top, so a lower way can be missed. A band starts with 5 to 9 images between its ends, and has springs of 1 eV/Å² and the improved tangent. FIRE moves it to 0.3 eV/Å or for 25 steps, and then, with its top image climbing and looser limits for the others, to 0.04 eV/Å or for 80 steps. A band that passes a resting place is split there. A top image that hasn't settled is then moved on its own, by BFGS. A hop is given up if its ends relax to other places, if over 0.12 eV/Å is left on its top image, or if an atom jumps over 2.2 Å between images. In a larger cell BFGS relaxes each form and saddle to 0.01 eV/Å or for 110 steps, with a saddle kept from moving along its unstable mode, or along its band if none is found. It counts as lost there if its fastest atom's distance to one of its 4 nearest neighbours changes by over 0.3 Å. Any band still running 120 minutes into the search is stopped, and so is any relaxation at 180 minutes.", "Fixed settings of the denser bands in PET-MAD: up to 12 hops that still have no saddle, and may decide the easiest path or the barrier that was asked for, get such bands from two starts, and keep the lower. Those have 7 to 35 images between their ends, whatever number the run has set, and springs of 5 eV/Å². FIRE moves them whole for up to 250 steps, and only then do their top images climb, by BFGS. They are given up 220 minutes into the search, and in this potential the search's other two limits on time are 180 minutes longer than usual.", "Fixed settings of DFT's correction of a hop: it takes up to 10 quasi-Newton steps, which start from the potential's force constants and move no atom over 0.2 Å. They end once the next is predicted to change the energy by under 0.02 eV, or 0.06 after the last that is allowed, and that change is added. A saddle whose first forces reach 0.15 eV/Å (rms) is also tested by a step off it, if any step is left.", "The remaining notes are on the crystal's structure and ground state.", "The gap in r²SCAN is typically 20 to 30% too narrow, by our tests."], "caution": "Some of these results are doubtful; see the notes after them.", "structure": {"cell": {"a": 6.417, "c": 26.833}, "sites": [["Sr", "6c", 0, 0, 0.3335], ["Zr", "3a", 0, 0, 0], ["Zr", "18f", 0.0015, 0.3715, 0.885], ["O", "6c", 0, 0, 0.2367], ["O", "6c", 0, 0, 0.4283], ["O", "18f", 0.0057, 0.2802, 0.9577], ["O", "18f", 0.0135, 0.2898, 0.1367]], "relaxed_in": "r²SCAN", "starting_structure": "a calculated one from the Materials Project"}, "values": {"barrier_eV": 1.44, "path_crosses_the_crystal": "in the ab plane", "hops_calculated_in_DFT": [{"between": "two Sr sites", "length_Å": 3.71, "direction": "along ⟨1 −1 0⟩", "saddle_above_the_lowest_form_eV": 1.44}], "neighbours_of_the_moving_ion": {"at_the_limiting_saddle": "2 O at 2.35 Å, 8 more O at 2.86 to 3.16 Å and 4 Zr at 3.31 to 3.37 Å", "nearest_other_atom_there": "O at 3.90 Å", "nearest_O_there_had_they_not_moved": "1.83 Å", "nearest_O_when_it_is_on_its_lattice_site": "8 at 2.54 to 2.62 Å"}, "size_correction_in_the_barrier_eV": -0.02, "by_the_learned_potential_alone": {"barrier_eV": 1.42, "energies_along_the_limiting_hop_without_size_correction_eV": [0.01, 0.26, 0.75, 1.23, 1.44, 1.2, 0.73, 0.24, 0.0], "limiting_hop_bows_by_Å": 0.0}}, "ground_state": {"method": "r²SCAN", "program": "dft", "energy_above_hull_meV_per_atom": 0, "magnetic_order": "none"}, "notes_on_the_results": {"notes": ["For the vacancy and the saddle, DFT's energy is that of a structure which the potential relaxed and DFT didn't, since DFT's forces on it were already small.", "On the potential's vacancy and saddle, r²SCAN found forces of 0.08 eV/Å (rms), for which the change from relaxing, under 0.02 eV, was only estimated.", "No barrier is given for all three directions, since Sr's sites don't join up in all three directions by hops of up to 6.3 Å, the longest that the search follows.", "In the supercell the potential has 1.44 eV for the saddle that limits its own easiest path, and on the same structures, with no atom moved, a second potential, PET-OMat, has 1.25 eV."]}, "run_times": {"this_property": ["The learned potential PET-MAD, relaxations and nudged elastic bands for a vacancy's hops, then single points of the smaller cell in PET-OMat (99 atoms, at least 1 path, minima and saddles relaxed again with 199 atoms): 4.7 min on 16 vCPUs (AMD EPYC).", "The learned potential PET-MAD, finite-difference Hessian to precondition DFT's steps, 2 runs (99 atoms): 94 s each on 4 vCPUs (Intel Xeon).", "r²SCAN single point, 2 runs (99 atoms, 1 k-point, charged cell): 34 s each on 4 vCPUs (Intel Xeon).", "Together these used 93 vCPU-minutes."]}}